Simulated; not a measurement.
{"formula": "Rb2CuCoBr6", "space_group": "P-1", "property": "magnetic ground state among collinear orders", "method": {"name": "r²SCAN+U+rVV10 (U = 2.3 eV on Co)", "program": "dft", "known_error": "On oxides and halides with a U in our tests, it told rightly whether a magnet has a net moment or is an antiferromagnet in 158 of 184, missed measured ordered moments by 0.3 μB on average, and gave an order to 10 of 11 that really have none. Its competing phases and elements may have used any of our builds. Put on one zero, their energies agreed within 0.13 meV per atom in nine of ten, but about one magnetic run in fifty ended in another state."}, "notes": ["The moments are spins alone, and a site's is that within a sphere whose radius is about 0.4 of its atom's shortest bond.", "A label such as Br3 counts that element's sites, in the structure's order.", "The crystal's structure is within 0.1 Å of space group I4/m.", "r²SCAN binds monovalent Cu in halides too weakly against divalent Cu and the metal, by 0.3 to 0.5 eV for each Cu atom in our tests against measurement. So it makes the real CuCl, CuBr and CuI unstable, and halides with less Cu too stable.", "With a U, an order of the d orbitals can distort a crystal far more than it really does."], "caution": "Some of these results are doubtful; see the notes after them.", "values": {"magnetic_order": "ferrimagnetic", "kind_of_order_is_decided_in_this_method": false, "net_moment_μB_per_formula_unit": 2.0, "magnetisation_T": 0.083, "site_moments_μB": {"Cu": -0.43, "Co": 2.58, "Br3": -0.05, "Br1": -0.05}, "list_of_orders": [{"order": "spins opposed in none of the Co–Co pairs at 7.09 Å, none at 7.12 Å and all at 7.48 Å", "energy_meV_per_magnetic_atom": -0.2}, {"order": "spins opposed in none of the Co–Co pairs at 7.09 Å, none at 7.12 Å and half at 7.48 Å", "energy_meV_per_magnetic_atom": -0.2}, {"order": "parallel spins on Co with Cu opposed", "energy_meV_per_magnetic_atom": 0}, {"order": "spins opposed in all of the Co–Co pairs at 7.09 Å, all at 7.12 Å and half at 7.48 Å", "energy_meV_per_magnetic_atom": 109}]}, "structure": {"cell": {"a": 7.093, "b": 7.119, "c": 7.47, "alpha": 118.34, "beta": 117.93, "gamma": 90.09}, "sites": [["Rb", "2i", 0.25, 0.7489, 0.4996], ["Cu", "1a", 0, 0, 0], ["Co", "1e", 0.5, 0.5, 0], ["Br", "2i", 0.1937, 0.7167, 0.9958], ["Br", "2i", 0.2765, 0.2743, 0.5529], ["Br", "2i", 0.2838, 0.1959, 0.0014]], "relaxed_in": "r²SCAN+U+rVV10 (U = 2.3 eV on Co)", "starting_structure": "a calculated one from the Alexandria database"}, "ground_state": {"method": "r²SCAN+U+rVV10", "program": "dft", "energy_above_hull_meV_per_atom": 30}, "notes_on_the_results": {"notes": ["By their coarse meshes of k-points, the list's energies can be several meV off.", "The crystal's relaxation moved far from the starting structure.", "The crystal's relaxation began in space group I4/mmm with 10 atoms in the primitive cell, and didn't keep that symmetry.", "The magnetic order is undecided, since the lowest states are too close to rank with confidence. One of them has opposed spins and no net moment, and the values are for another. The pairs that Br bridges at over 140° are Co–Br–Cu at 5.02 Å (160 to 161°) and 5.56 Å (179°), all opposed.", "No state is clearly lower than this one, of those found from 27 collinear starts. The list's distances and energies, per Co, are from rougher runs with fewer k-points, on the structure relaxed from parallel spins. With the full k-points, and relaxed only where that promised a gain, the best other state lies 0.2 meV per Co lower. That is so slight that the state that parallel spins led to is shown by convention. The gap depends on the order: in r²SCAN+U+rVV10 and on the same k-points, another state, with opposed spins and no net moment, has a gap that is 0.23 eV wider. The list leaves out further states, from +115 up.", "The electrons with a U may settle in several states, and this is the lowest that a search found in this cell. The orbitals with a U have less symmetry than the starting structure, and the atoms were free to follow. A run that starts from free atoms' orbitals, with high parallel spins, ends instead in a metal. That lies 9 meV per atom above the lowest state that a search of the orbitals finds, with both on a starting guess that a learned potential had relaxed and DFT hadn't.", "The crystal has moments on Cu, which has no U, and in our tests on such compounds the gap in r²SCAN+U+rVV10 was typically a third of HSE06's."]}}